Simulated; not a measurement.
{"formula": "Sr2NI", "space_group": "R-3m", "property": "shifts of the vibrations at Γ with pressure", "method": {"name": "harmonic modes at Γ, from force constants by displacements in r²SCAN+rVV10, in cells with 2% less and more volume, with the shape and atoms relaxed", "program": "The DFT code, with our own scripts for the modes and their slopes", "known_error": "In our tests on 14 insulators without moments, half of 62 measured slopes, all under 10 cm⁻¹ per GPa, were met within 0.4, and nine in ten within 1.1."}, "notes": ["A Grüneisen parameter is −d ln ν/d ln V, and a slope is that times the frequency over the bulk modulus, both at zero pressure and 0 K.", "In our tests, two codes' Grüneisen parameters differed by up to 0.15 for lines above 170 cm⁻¹, and mostly by up to 0.4 for those from 90 to 150, and none under 90 was compared. For a line near 90 cm⁻¹ that pressure softens fast, they were −5.9 and −4.4.", "Polar modes are taken at their transverse frequencies.", "The values leave out spin–orbit coupling.", "The remaining notes are on the crystal's structure and ground state.", "The gap in r²SCAN+rVV10 is typically 20 to 30% too narrow, by our tests."], "structure": {"cell": {"a": 3.994, "c": 23.087}, "sites": [["Sr", "6c", 0, 0, 0.2765], ["N", "3a", 0, 0, 0], ["I", "3b", 0, 0, 0.5]], "relaxed_in": "r²SCAN+rVV10", "starting_structure": "a measured one from the Crystallography Open Database"}, "values": {"highest_mode_slope_cm-1_per_GPa": 7.2, "highest_mode_gruneisen_parameter": 0.96, "least_gruneisen_parameter_of_modes_from_50_cm-1": 0.9, "modes": [{"frequency_cm-1": 70, "symmetry": "Eu", "allowed_in": "infrared", "gruneisen_parameter": 2.5, "slope_cm-1_per_GPa": 3.5, "kinetic_energy_and_motion": "I 60%, Sr 38%"}, {"frequency_cm-1": 106, "symmetry": "Eg", "allowed_in": "Raman", "gruneisen_parameter": 1.5, "slope_cm-1_per_GPa": 3.3, "kinetic_energy_and_motion": "Sr 100%"}, {"frequency_cm-1": 112, "symmetry": "A2u", "allowed_in": "infrared", "gruneisen_parameter": 2.8, "slope_cm-1_per_GPa": 6.5, "kinetic_energy_and_motion": "I 59%, Sr 40%"}, {"frequency_cm-1": 194, "symmetry": "A1g", "allowed_in": "Raman", "gruneisen_parameter": 0.9, "slope_cm-1_per_GPa": 3.6, "kinetic_energy_and_motion": "Sr 100%"}, {"frequency_cm-1": 235, "symmetry": "Eu", "allowed_in": "infrared", "gruneisen_parameter": 2.08, "slope_cm-1_per_GPa": 10.1, "kinetic_energy_and_motion": "N 94%; stretches Sr–N"}, {"frequency_cm-1": 359, "symmetry": "A2u", "allowed_in": "infrared", "gruneisen_parameter": 0.96, "slope_cm-1_per_GPa": 7.2, "kinetic_energy_and_motion": "N 95%; stretches Sr–N"}], "bulk_modulus_GPa": 48, "percent_change_of_axes_for_1_percent_of_volume": {"a": 0.32, "c": 0.37}}, "ground_state": {"method": "r²SCAN+rVV10", "program": "dft", "energy_above_hull_meV_per_atom": 0, "magnetic_order": "none"}, "notes_on_the_results": {"notes": ["A separate calculation of its harmonic spectrum, by frozen waves, found no imaginary mode at its own wavevectors."]}, "run_times": {"this_property": ["r²SCAN+rVV10 relaxation in a fixed cell, 5 runs (4 atoms, 432 k-points): from 7 s (1 step) to 11 s (3 steps) on 4 vCPUs (AMD EPYC), summing to 46 s.", "r²SCAN+rVV10 finite-difference Γ-point phonons with their ground state, 3 runs (4 atoms, 196 k-points): 13 to 22 s each on 16 vCPUs (Intel Xeon), summing to 50 s.", "Together these used 16 vCPU-minutes."]}}